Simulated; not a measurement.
{"formula": "BaSrCa2Te4", "space_group": "P2/m", "property": "surface energy and band edges", "of": {"face": "(3 1 -1)", "terminations": ["SrCaTe2 (out of BaSrCa2Te4), with BaSrCa2Te4 at 2.33 Å beneath it as cut", "BaCaTe2 (out of BaSrCa2Te4), with BaSrCa2Te4 at 2.33 Å beneath it as cut"]}, "method": {"name": "r²SCAN+rVV10 on a slab, with HSE06 for the band edges that are marked so", "program": "dft", "known_error": "In our tests on ten faces, ionisation energies were on average 0.4 eV off in HSE06 and 0.8 in r²SCAN, and up to 1.1 and 1.7 too low (MgO), and seven faces' affinities 0.3 and 0.4 eV off on average, and up to 0.9 and 1.2; the surface energy is untested."}, "notes": ["The cut isn't flat, but goes round some atoms.", "The cut breaks 6.5 Ca–Te (3.19 to 3.25 Å), 3.2 Ba–Te (3.41 to 3.42 Å) and 3.2 Sr–Te (3.36 Å) bonds per nm², for the two new faces together.", "The slab's two sides differ, so its energy and stress are their means, and any pair of numbers is in the order of the terminations.", "The slab is bare and stoichiometric. A learned potential (PET-OMat) chose its cut and starting positions, from which r²SCAN+rVV10 relaxed it, with its middle held. A reconstruction may have been missed.", "The remaining notes are on the crystal's structure and ground state.", "The gap in r²SCAN+rVV10 is typically 20 to 30% too narrow, by our tests.", "With spin–orbit coupling a gap in r²SCAN+rVV10 is usually too narrow, so it needn't be nearer the real one than the gap without."], "structure": {"cell": {"a": 8.077, "b": 4.66, "c": 8.091, "beta": 109.4}, "sites": [["Ba", "1a", 0, 0, 0], ["Sr", "1e", 0.5, 0.5, 0], ["Ca", "1f", 0, 0.5, 0.5], ["Ca", "1g", 0.5, 0, 0.5], ["Te", "2m", 0.2503, 0, 0.7331], ["Te", "2n", 0.2632, 0.5, 0.2716]], "relaxed_in": "r²SCAN+rVV10", "starting_structure": "a calculated one from the Alexandria database", "slab": {"atoms": 64, "thickness_A": 18.6, "surface_cell": {"a": 9.34, "b": 13.2, "gamma": 90.2}}}, "values": {"mean_surface_energy_J_per_m2": 0.61, "ionisation_energy_eV": [4.72, 4.51], "electron_affinity_eV": [2.87, 2.66], "ionisation_energy_hse06_eV": [4.92, 4.7], "electron_affinity_hse06_eV": [2.68, 2.47], "mean_tensile_surface_stress_averaged_over_directions_N_per_m": 0.4, "outer_atoms_move_out_from_slab_middle_A": [{"Te": -0.03, "Sr": -0.23, "Ca": -0.44}, {"Te": 0.01, "Ba": -0.01, "Ca": -0.36}]}, "ground_state": {"method": "r²SCAN+rVV10", "program": "dft", "energy_above_hull_meV_per_atom": 22, "magnetic_order": "none"}, "notes_on_the_results": {"notes": ["The values leave out spin–orbit coupling, which takes the crystal's gap from 1.85 to 1.59 eV, and can move both band edges."]}, "run_times": {"this_property": ["The learned potential PET-OMat, first guess at the structure, which DFT may not use (8 atoms): 6 s on 4 vCPUs (AMD EPYC).", "The learned potential PET-OMat, screening and relaxations of candidate slabs, 3 runs (at most 128 atoms): from 35 s (1 face) to 3.9 min (14 faces) on 16 vCPUs (AMD EPYC), summing to 5.8 min.", "r²SCAN+rVV10 relaxation in a fixed cell, 6 runs (cell with vacuum): from 18 s (32 atoms, 4 k-points, 4 steps) to 2.0 min (64 atoms, 4 k-points, 5 steps) on 16 vCPUs, summing to 5.2 min.", "r²SCAN+rVV10 single point, 9 runs (cell with vacuum): from 14 s (24 atoms, 15 k-points) to 97 s (64 atoms, 6 k-points) on 16 vCPUs, summing to 7.4 min.", "r²SCAN+rVV10 single point, 5 runs: from 20 s (8 atoms, 60 k-points) to 86 s (16 atoms, 15 k-points, cell with vacuum) on 4 vCPUs (Intel Xeon), summing to 3.8 min.", "r²SCAN+rVV10 single point with band energies, 3 runs (cell with vacuum): from 58 s (24 atoms, 15 k-points, bands at 18 k-points) to 6.3 min (64 atoms, 6 k-points, bands at 14 k-points) on 16 vCPUs (Intel Xeon), summing to 9.5 min.", "r²SCAN+rVV10 single point with band energies (8 atoms, 45 k-points, bands at 1 k-point): 15 s on 4 vCPUs (Intel Xeon).", "HSE06 single point with band energies (8 atoms, 45 k-points, bands at 1 k-point): 23 s on 16 vCPUs (Intel Xeon).", "HSE06 single point, 3 runs (cell with vacuum): from 31 s (16 atoms, 6 k-points) to 62 s (40 atoms, 2 k-points) on 16 vCPUs, summing to 2.6 min.", "Together these used 8.5 vCPU-hours.", "These runs were for 3 cuts of its faces together."]}}